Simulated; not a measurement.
{"material": "amorphous Mg₂Ta₂O₇ on 4H-SiC", "family": "amorphous insulators on GaN and silicon carbide", "design": {"channel": "4H-SiC", "host": "Ta", "guest": "Mg", "share": 0.5, "nitrogen": 0}, "what": "one periodic stack of amorphous Mg₂Ta₂O₇ and 4H-SiC(0001), with two interfaces", "formula": "Mg18Ta18C120H24O75Si120", "method": "Quenched from the melt with the learned potential PET-MAD, and partly relaxed in r²SCAN with the channel's inner planes held. The barriers use this stack's line-up, HSE06 edges for the channel, and dielectric-dependent PBE0 edges for the vibrating glass. The channel is two mirrored halves, whose backs are capped with hydrogen and face each other across a gap.", "check_against_measurements": {"summary": "Barriers for holes were compared with 18 photoemission values from three groups, mostly of simple oxides on GaN. A change of insulator within one group's values was 0.63 eV off, against 1.03 eV for predicting no change, but among the metal oxides alone it was hardly better than predicting no change. Barriers for electrons failed the same check (1.6 eV off, no better than no change), and oxynitrides, the interface's own dipole and the other properties are unchecked.", "properties": {"barrier for holes": {"bar": "missed, with an error in a change of 0.63 eV, where 0.5 was allowed and predicting no change gives 1.03", "least_change_taken_as_resolved": "0.65 eV"}}, "failed": {"barrier for electrons": "an error in a change of 1.63 eV, against a bar of 0.50 and 1.60 for predicting no change"}}, "known_limit": "Against 12 measured cases on GaN and SiC, ten of this method's conduction edges were within about 0.8 eV, as often high as low. MgO's was about 3 eV too low, and that of an oxide of Al and Ti 1.5 eV too high. So a change in the barrier for electrons between insulators was no better than predicting none.", "caveats": ["By our own rule, a cell is partly crystallised if its cations' strongest Bragg peak is over half a perfect crystal's. Glassy ones have 0.15 to 0.4 of it, and some lie between.", "The hybrid's gaps of these glasses can miss those of real films by about 2 eV either way. Silica's is 9.9 eV against a measured 8.9 (Afanas'ev and Stesmans, 2000), and MgO's barriers on GaN are 2.3 eV for holes and 0.1 for electrons, against a measured 1.2 and 2.8 (Supardan and colleagues, 2019)."], "quench_ps": 13.8, "partly_crystallised": false, "strongest_bragg_peak_of_the_cations": 0.213, "barriers_ev": {"electrons": 0.181, "holes": 2.975}, "r2scan_gap_at_one_k_point_ev": 1.992, "largest_force_left_ev_angstrom": 0.061, "structure_from_learned_potential": {"lattice_angstrom": [[9.228, 5.328, 0.0], [-9.228, 5.328, 0.0], [0.0, 0.0, 43.464]], "sites_fractional": [["Si", 0.9976, 0.5001, 0.6297], ["Si", 0.1618, 0.8322, 0.6301], ["Si", 0.0021, 0.0047, 0.6307], ["Si", 0.1669, 0.3336, 0.6296], ["Si", 0.3304, 0.6693, 0.6305], ["Si", 0.3301, 0.1687, 0.6305], ["Si", 0.5006, 0.5023, 0.6303], ["Si", 0.663, 0.8304, 0.6317], ["Si", 0.4965, 0.9991, 0.6301], ["Si", 0.6648, 0.3327, 0.6309], ["Si", 0.8284, 0.6658, 0.6306], ["Si", 0.8293, 0.1643, 0.632], ["C", 0.1641, 0.6667, 0.6156], ["C", 0.3292, 0.0001, 0.6164], ["C", 0.1661, 0.1682, 0.615], ["C", 0.3326, 0.5029, 0.6166], ["C", 0.4984, 0.8329, 0.6163], ["C", 0.4984, 0.3336, 0.6163], ["C", 0.6656, 0.6678, 0.6155], ["C", 0.831, 0.9989, 0.6174], ["C", 0.6651, 0.1662, 0.6162], ["C", 0.8312, 0.5002, 0.6163], ["C", 0.9964, 0.8336, 0.6165], ["C", 0.9972, 0.3322, 0.617], ["Si", 0.1664, 0.6668, 0.5723], ["Si", 0.3325, 0.0001, 0.5728], ["Si", 0.1667, 0.1668, 0.5722], ["Si", 0.3334, 0.5008, 0.5728], ["Si", 0.4999, 0.8331, 0.5728], ["Si", 0.4997, 0.3333, 0.5728], ["Si", 0.6667, 0.6672, 0.5725], ["Si", 0.8326, 0.9996, 0.5733], ["Si", 0.6666, 0.1665, 0.5729], ["Si", 0.8328, 0.5, 0.5727], ["Si", 0.9992, 0.8334, 0.5728], ["Si", 0.9991, 0.3327, 0.5729], ["C", 0.1667, 0.5, 0.5582], ["C", 0.3333, 0.8333, 0.5582], ["C", 0.1667, 1.0, 0.5582], ["C", 0.3333, 0.3333, 0.5582], ["C", 0.5, 0.6667, 0.5582], ["C", 0.5, 0.1667, 0.5582], ["C", 0.6667, 0.5, 0.5582], ["C", 0.8333, 0.8333, 0.5582], ["C", 0.6667, 1.0, 0.5582], ["C", 0.8333, 0.3333, 0.5582], ["C", 0.0, 0.6667, 0.5582], ["C", 0.0, 0.1667, 0.5582], ["Si", 0.1667, 0.5, 0.5146], ["Si", 0.3333, 0.8333, 0.5146], ["Si", 0.1667, 1.0, 0.5146], ["Si", 0.3333, 0.3333, 0.5146], ["Si", 0.5, 0.6667, 0.5146], ["Si", 0.5, 0.1667, 0.5146], ["Si", 0.6667, 0.5, 0.5146], ["Si", 0.8333, 0.8333, 0.5146], ["Si", 0.6667, 1.0, 0.5146], ["Si", 0.8333, 0.3333, 0.5146], ["Si", 0.0, 0.6667, 0.5146], ["Si", 0.0, 0.1667, 0.5146], ["C", 0.1667, 0.6667, 0.5001], ["C", 0.3333, 0.0, 0.5001], ["C", 0.1667, 0.1667, 0.5001], ["C", 0.3333, 0.5, 0.5001], ["C", 0.5, 0.8333, 0.5001], ["C", 0.5, 0.3333, 0.5001], ["C", 0.6667, 0.6667, 0.5001], ["C", 0.8333, 0.0, 0.5001], ["C", 0.6667, 0.1667, 0.5001], ["C", 0.8333, 0.5, 0.5001], ["C", 0.0, 0.8333, 0.5001], ["C", 0.0, 0.3333, 0.5001], ["Si", 0.1667, 0.6667, 0.4567], ["Si", 0.3333, 0.0, 0.4567], ["Si", 0.1667, 0.1667, 0.4567], ["Si", 0.3333, 0.5, 0.4567], ["Si", 0.5, 0.8333, 0.4567], ["Si", 0.5, 0.3333, 0.4567], ["Si", 0.6667, 0.6667, 0.4567], ["Si", 0.8333, 0.0, 0.4567], ["Si", 0.6667, 0.1667, 0.4567], ["Si", 0.8333, 0.5, 0.4567], ["Si", 0.0, 0.8333, 0.4567], ["Si", 0.0, 0.3333, 0.4567], ["C", 1.0, 0.5, 0.4424], ["C", 0.1667, 0.8333, 0.4424], ["C", 0.0, 0.0, 0.4424], ["C", 0.1667, 0.3333, 0.4424], ["C", 0.3333, 0.6667, 0.4424], ["C", 0.3333, 0.1667, 0.4424], ["C", 0.5, 0.5, 0.4424], ["C", 0.6667, 0.8333, 0.4424], ["C", 0.5, 1.0, 0.4424], ["C", 0.6667, 0.3333, 0.4424], ["C", 0.8333, 0.6667, 0.4424], ["C", 0.8333, 0.1667, 0.4424], ["Si", 1.0, 0.5, 0.3988], ["Si", 0.1667, 0.8333, 0.3988], ["Si", 0.0, 0.0, 0.3988], ["Si", 0.1667, 0.3333, 0.3988], ["Si", 0.3333, 0.6667, 0.3988], ["Si", 0.3333, 0.1667, 0.3988], ["Si", 0.5, 0.5, 0.3988], ["Si", 0.6667, 0.8333, 0.3988], ["Si", 0.5, 1.0, 0.3988], ["Si", 0.6667, 0.3333, 0.3988], ["Si", 0.8333, 0.6667, 0.3988], ["Si", 0.8333, 0.1667, 0.3988], ["C", 0.1667, 0.6667, 0.3843], ["C", 0.3333, 0.0, 0.3843], ["C", 0.1667, 0.1667, 0.3843], ["C", 0.3333, 0.5, 0.3843], ["C", 0.5, 0.8333, 0.3843], ["C", 0.5, 0.3333, 0.3843], ["C", 0.6667, 0.6667, 0.3843], ["C", 0.8333, 0.0, 0.3843], ["C", 0.6667, 0.1667, 0.3843], ["C", 0.8333, 0.5, 0.3843], ["C", 0.0, 0.8333, 0.3843], ["C", 0.0, 0.3333, 0.3843], ["H", 0.1667, 0.6667, 0.3597], ["H", 0.3333, 0.0, 0.3597], ["H", 0.1667, 0.1667, 0.3597], ["H", 0.3333, 0.5, 0.3597], ["H", 0.5, 0.8333, 0.3597], ["H", 0.5, 0.3333, 0.3597], ["H", 0.6667, 0.6667, 0.3597], ["H", 0.8333, 0.0, 0.3597], ["H", 0.6667, 0.1667, 0.3597], ["H", 0.8333, 0.5, 0.3597], ["H", 0.0, 0.8333, 0.3597], ["H", 0.0, 0.3333, 0.3597], ["Si", 0.0024, 0.5028, 0.9992], ["Si", 0.1686, 0.8346, 0.0001], ["Si", 0.9986, 0.9994, 0.0012], ["Si", 0.1715, 0.3368, 0.9989], ["Si", 0.3361, 0.6699, 0.0002], ["Si", 0.3322, 0.1654, 1.0], ["Si", 0.5054, 0.5037, 0.0014], ["Si", 0.6687, 0.8368, 0.9979], ["Si", 0.5003, 0.0033, 0.9986], ["Si", 0.6675, 0.3393, 0.9998], ["Si", 0.835, 0.6696, 0.0003], ["Si", 0.8328, 0.1675, 0.997], ["C", 0.1677, 0.6683, 0.0146], ["C", 0.3343, 0.001, 0.0145], ["C", 0.1668, 0.1676, 0.0142], ["C", 0.3367, 0.5024, 0.0146], ["C", 0.5026, 0.838, 0.0137], ["C", 0.4989, 0.333, 0.0144], ["C", 0.6702, 0.671, 0.0147], ["C", 0.8339, 0.0033, 0.0139], ["C", 0.6677, 0.1701, 0.0129], ["C", 0.8355, 0.5032, 0.0144], ["C", 0.0014, 0.8341, 0.0145], ["C", 0.0012, 0.3339, 0.0128], ["Si", 0.1667, 0.6668, 0.0578], ["Si", 0.3337, 1.0, 0.0579], ["Si", 0.1666, 0.167, 0.0578], ["Si", 0.3337, 0.5003, 0.0579], ["Si", 0.5007, 0.8345, 0.0573], ["Si", 0.4996, 0.3329, 0.058], ["Si", 0.6674, 0.6679, 0.0579], ["Si", 0.8331, 0.001, 0.0574], ["Si", 0.667, 0.167, 0.0571], ["Si", 0.8338, 0.5006, 0.0578], ["Si", 0.0001, 0.833, 0.0581], ["Si", 0.9999, 0.333, 0.057], ["C", 0.1667, 0.5, 0.0723], ["C", 0.3333, 0.8333, 0.0723], ["C", 0.1667, 1.0, 0.0723], ["C", 0.3333, 0.3333, 0.0723], ["C", 0.5, 0.6667, 0.0723], ["C", 0.5, 0.1667, 0.0723], ["C", 0.6667, 0.5, 0.0723], ["C", 0.8333, 0.8333, 0.0723], ["C", 0.6667, 1.0, 0.0723], ["C", 0.8333, 0.3333, 0.0723], ["C", 0.0, 0.6667, 0.0723], ["C", 0.0, 0.1667, 0.0723], ["Si", 0.1667, 0.5, 0.1159], ["Si", 0.3333, 0.8333, 0.1159], ["Si", 0.1667, 1.0, 0.1159], ["Si", 0.3333, 0.3333, 0.1159], ["Si", 0.5, 0.6667, 0.1159], ["Si", 0.5, 0.1667, 0.1159], ["Si", 0.6667, 0.5, 0.1159], ["Si", 0.8333, 0.8333, 0.1159], ["Si", 0.6667, 1.0, 0.1159], ["Si", 0.8333, 0.3333, 0.1159], ["Si", 0.0, 0.6667, 0.1159], ["Si", 0.0, 0.1667, 0.1159], ["C", 0.1667, 0.6667, 0.1304], ["C", 0.3333, 0.0, 0.1304], ["C", 0.1667, 0.1667, 0.1304], ["C", 0.3333, 0.5, 0.1304], ["C", 0.5, 0.8333, 0.1304], ["C", 0.5, 0.3333, 0.1304], ["C", 0.6667, 0.6667, 0.1304], ["C", 0.8333, 0.0, 0.1304], ["C", 0.6667, 0.1667, 0.1304], ["C", 0.8333, 0.5, 0.1304], ["C", 0.0, 0.8333, 0.1304], ["C", 0.0, 0.3333, 0.1304], ["Si", 0.1667, 0.6667, 0.1738], ["Si", 0.3333, 0.0, 0.1738], ["Si", 0.1667, 0.1667, 0.1738], ["Si", 0.3333, 0.5, 0.1738], ["Si", 0.5, 0.8333, 0.1738], ["Si", 0.5, 0.3333, 0.1738], ["Si", 0.6667, 0.6667, 0.1738], ["Si", 0.8333, 0.0, 0.1738], ["Si", 0.6667, 0.1667, 0.1738], ["Si", 0.8333, 0.5, 0.1738], ["Si", 0.0, 0.8333, 0.1738], ["Si", 0.0, 0.3333, 0.1738], ["C", 1.0, 0.5, 0.1882], ["C", 0.1667, 0.8333, 0.1882], ["C", 0.0, 0.0, 0.1882], ["C", 0.1667, 0.3333, 0.1882], ["C", 0.3333, 0.6667, 0.1882], ["C", 0.3333, 0.1667, 0.1882], ["C", 0.5, 0.5, 0.1882], ["C", 0.6667, 0.8333, 0.1882], ["C", 0.5, 1.0, 0.1882], ["C", 0.6667, 0.3333, 0.1882], ["C", 0.8333, 0.6667, 0.1882], ["C", 0.8333, 0.1667, 0.1882], ["Si", 1.0, 0.5, 0.2317], ["Si", 0.1667, 0.8333, 0.2317], ["Si", 0.0, 0.0, 0.2317], ["Si", 0.1667, 0.3333, 0.2317], ["Si", 0.3333, 0.6667, 0.2317], ["Si", 0.3333, 0.1667, 0.2317], ["Si", 0.5, 0.5, 0.2317], ["Si", 0.6667, 0.8333, 0.2317], ["Si", 0.5, 1.0, 0.2317], ["Si", 0.6667, 0.3333, 0.2317], ["Si", 0.8333, 0.6667, 0.2317], ["Si", 0.8333, 0.1667, 0.2317], ["C", 0.1667, 0.6667, 0.2462], ["C", 0.3333, 0.0, 0.2462], ["C", 0.1667, 0.1667, 0.2462], ["C", 0.3333, 0.5, 0.2462], ["C", 0.5, 0.8333, 0.2462], ["C", 0.5, 0.3333, 0.2462], ["C", 0.6667, 0.6667, 0.2462], ["C", 0.8333, 0.0, 0.2462], ["C", 0.6667, 0.1667, 0.2462], ["C", 0.8333, 0.5, 0.2462], ["C", 0.0, 0.8333, 0.2462], ["C", 0.0, 0.3333, 0.2462], ["H", 0.1667, 0.6667, 0.2708], ["H", 0.3333, 0.0, 0.2708], ["H", 0.1667, 0.1667, 0.2708], ["H", 0.3333, 0.5, 0.2708], ["H", 0.5, 0.8333, 0.2708], ["H", 0.5, 0.3333, 0.2708], ["H", 0.6667, 0.6667, 0.2708], ["H", 0.8333, 0.0, 0.2708], ["H", 0.6667, 0.1667, 0.2708], ["H", 0.8333, 0.5, 0.2708], ["H", 0.0, 0.8333, 0.2708], ["H", 0.0, 0.3333, 0.2708], ["Mg", 0.9043, 0.7472, 0.7562], ["O", 0.8202, 0.6649, 0.6688], ["O", 0.1766, 0.6535, 0.8591], ["O", 0.1419, 0.8125, 0.6681], ["O", 0.6845, 0.1149, 0.8885], ["Mg", 0.9883, 0.8466, 0.6917], ["Ta", 0.6288, 0.0577, 0.8485], ["O", 0.1726, 0.836, 0.962], ["O", 0.5883, 0.7904, 0.7915], ["O", 0.9747, 0.365, 0.8949], ["O", 0.2962, 0.226, 0.8379], ["O", 0.18, 0.2527, 0.896], ["Ta", 0.3827, 0.7291, 0.8815], ["O", 0.4578, 0.855, 0.8454], ["O", 0.3204, 0.354, 0.7239], ["O", 0.8102, 0.3108, 0.7238], ["Ta", 0.2695, 0.9683, 0.7462], ["O", 0.1079, 0.8145, 0.7672], ["O", 0.112, 0.3363, 0.8376], ["O", 0.751, 0.2664, 0.8348], ["O", 0.9467, 0.469, 0.7871], ["O", 0.3057, 0.6685, 0.7743], ["O", 0.329, 0.1747, 0.6687], ["O", 0.6322, 0.0391, 0.7996], ["O", 0.651, 0.6681, 0.8433], ["Mg", 0.8063, 0.4683, 0.6985], ["O", 0.9915, 0.645, 0.7193], ["O", 0.6761, 0.8439, 0.9613], ["O", 0.1915, 0.3384, 0.9615], ["O", 0.8728, 0.5516, 0.8458], ["O", 0.8202, 0.7902, 0.7199], ["Mg", 0.7109, 0.9874, 0.9302], ["Ta", 0.3312, 0.5361, 0.7502], ["Ta", 0.6457, 0.6497, 0.6995], ["O", 0.1808, 0.541, 0.724], ["Mg", 0.7359, 0.8234, 0.8759], ["O", 0.4929, 0.6661, 0.7214], ["Ta", 0.3377, 0.0046, 0.9329], ["O", 0.765, 0.6875, 0.907], ["O", 0.1542, 0.0183, 0.7202], ["Mg", 0.499, 0.4759, 0.8627], ["O", 0.4896, 0.9961, 0.6672], ["Mg", 0.4982, 0.8488, 0.6944], ["O", 0.8236, 0.8236, 0.7879], ["O", 0.3205, 0.1483, 0.9619], ["Mg", 0.1575, 0.1659, 0.9392], ["O", 0.8341, 0.6766, 0.9615], ["O", 0.4797, 0.5126, 0.7749], ["Mg", 0.1011, 0.6205, 0.7628], ["Mg", 0.4975, 0.162, 0.6877], ["Mg", 0.36, 0.5149, 0.942], ["O", 0.4884, 0.0119, 0.9602], ["Mg", 0.4326, 0.844, 0.7992], ["O", 0.0155, 0.7085, 0.909], ["Ta", 0.1689, 0.2492, 0.8064], ["O", 0.2949, 0.8387, 0.7204], ["O", 0.768, 0.5772, 0.7839], ["O", 0.6242, 0.0137, 0.721], ["O", 0.3915, 0.0065, 0.7827], ["Mg", 0.4871, 0.346, 0.7466], ["O", 0.45, 0.15, 0.7309], ["Ta", 0.1836, 0.2024, 0.6982], ["Ta", 0.787, 0.432, 0.808], ["Ta", 0.7829, 0.9819, 0.7947], ["O", 0.0022, 0.5062, 0.9616], ["Ta", 0.1487, 0.6596, 0.695], ["O", 0.8264, 0.1591, 0.6698], ["O", 0.3299, 0.6623, 0.9632], ["O", 0.6114, 0.2875, 0.7821], ["O", 0.319, 0.8365, 0.9089], ["O", 0.9973, 0.085, 0.8031], ["Ta", 0.0394, 0.7057, 0.8666], ["O", 0.0182, 0.1836, 0.7164], ["O", 0.4057, 0.1316, 0.9016], ["O", 0.2493, 0.5599, 0.9101], ["O", 0.8208, 0.1671, 0.959], ["O", 0.9992, 0.9898, 0.9632], ["O", 0.7622, 0.9826, 0.8415], ["O", 0.3032, 0.1971, 0.7808], ["Ta", 0.822, 0.1517, 0.7142], ["O", 0.1415, 0.9854, 0.9165], ["Ta", 0.643, 0.6474, 0.8008], ["O", 0.0246, 0.0184, 0.668], ["Mg", 0.802, 0.3434, 0.8761], ["O", 0.1761, 0.3242, 0.6668], ["O", 0.8254, 0.0889, 0.7591], ["Ta", 0.9412, 0.8433, 0.9294], ["O", 0.5693, 0.4036, 0.8266], ["O", 0.566, 0.8097, 0.8981], ["O", 0.7464, 0.4191, 0.9088], ["O", 0.5202, 0.509, 0.9637], ["O", 0.5175, 0.5194, 0.6673], ["Mg", 0.2291, 0.0915, 0.8759], ["Mg", 0.1683, 0.6629, 0.9391], ["O", 0.6648, 0.329, 0.6682], ["Ta", 0.4424, 0.2042, 0.8115], ["O", 0.8764, 0.9531, 0.9082], ["Mg", 0.599, 0.1198, 0.7585], ["O", 0.6758, 0.364, 0.9625], ["O", 0.6482, 0.8144, 0.6696], ["O", 0.6463, 0.4938, 0.7198], ["O", 0.1019, 0.8913, 0.8548], ["O", 0.3579, 0.5483, 0.862], ["O", 0.317, 0.683, 0.6686], ["Mg", 0.8438, 0.3464, 0.9393], ["O", 0.4629, 0.0957, 0.842], ["Ta", 0.6618, 0.5082, 0.9309], ["Ta", 0.1521, 0.3968, 0.88], ["O", 0.0025, 0.5106, 0.6681], ["O", 0.1856, 0.3744, 0.7745], ["O", 0.4981, 0.4559, 0.9072]]}, "structure_after_r2scan": {"lattice_angstrom": [[9.228, 5.328, 0.0], [-9.228, 5.328, 0.0], [0.0, 0.0, 43.464]], "sites_fractional": [["Si", 0.9978, 0.4982, 0.6296], ["Si", 0.1622, 0.8304, 0.6301], ["Si", 0.0026, 0.0033, 0.6307], ["Si", 0.1672, 0.3321, 0.6297], ["Si", 0.3308, 0.6675, 0.6303], ["Si", 0.3307, 0.1673, 0.6304], ["Si", 0.5013, 0.5007, 0.6303], ["Si", 0.6637, 0.829, 0.6317], ["Si", 0.497, 0.9974, 0.6303], ["Si", 0.6653, 0.3312, 0.6309], ["Si", 0.8287, 0.6644, 0.6304], ["Si", 0.8296, 0.1629, 0.6319], ["C", 0.1643, 0.6652, 0.6156], ["C", 0.3297, 0.9986, 0.6166], ["C", 0.1664, 0.167, 0.615], ["C", 0.333, 0.5012, 0.6168], ["C", 0.4989, 0.8317, 0.6164], ["C", 0.4989, 0.3324, 0.6163], ["C", 0.6658, 0.6665, 0.6155], ["C", 0.8316, 0.9978, 0.6175], ["C", 0.6653, 0.1648, 0.6163], ["C", 0.8317, 0.4989, 0.6164], ["C", 0.997, 0.8325, 0.6165], ["C", 0.9978, 0.3309, 0.6171], ["Si", 0.1663, 0.6665, 0.5723], ["Si", 0.3324, 0.9998, 0.5728], ["Si", 0.1668, 0.1665, 0.5722], ["Si", 0.3335, 0.5005, 0.5728], ["Si", 0.5001, 0.8329, 0.5728], ["Si", 0.4998, 0.333, 0.5728], ["Si", 0.6667, 0.6669, 0.5725], ["Si", 0.8327, 0.9993, 0.5733], ["Si", 0.6666, 0.1662, 0.5729], ["Si", 0.8328, 0.4997, 0.5727], ["Si", 0.9993, 0.8332, 0.5728], ["Si", 0.9992, 0.3325, 0.5729], ["C", 0.1667, 0.5, 0.5582], ["C", 0.3333, 0.8333, 0.5582], ["C", 0.1667, 1.0, 0.5582], ["C", 0.3333, 0.3333, 0.5582], ["C", 0.5, 0.6667, 0.5582], ["C", 0.5, 0.1667, 0.5582], ["C", 0.6667, 0.5, 0.5582], ["C", 0.8333, 0.8333, 0.5582], ["C", 0.6667, 1.0, 0.5582], ["C", 0.8333, 0.3333, 0.5582], ["C", 0.0, 0.6667, 0.5582], ["C", 0.0, 0.1667, 0.5582], ["Si", 0.1667, 0.5, 0.5146], ["Si", 0.3333, 0.8333, 0.5146], ["Si", 0.1667, 1.0, 0.5146], ["Si", 0.3333, 0.3333, 0.5146], ["Si", 0.5, 0.6667, 0.5146], ["Si", 0.5, 0.1667, 0.5146], ["Si", 0.6667, 0.5, 0.5146], ["Si", 0.8333, 0.8333, 0.5146], ["Si", 0.6667, 1.0, 0.5146], ["Si", 0.8333, 0.3333, 0.5146], ["Si", 0.0, 0.6667, 0.5146], ["Si", 0.0, 0.1667, 0.5146], ["C", 0.1667, 0.6667, 0.5001], ["C", 0.3333, 0.0, 0.5001], ["C", 0.1667, 0.1667, 0.5001], ["C", 0.3333, 0.5, 0.5001], ["C", 0.5, 0.8333, 0.5001], ["C", 0.5, 0.3333, 0.5001], ["C", 0.6667, 0.6667, 0.5001], ["C", 0.8333, 0.0, 0.5001], ["C", 0.6667, 0.1667, 0.5001], ["C", 0.8333, 0.5, 0.5001], ["C", 0.0, 0.8333, 0.5001], ["C", 0.0, 0.3333, 0.5001], ["Si", 0.1667, 0.6667, 0.4567], ["Si", 0.3333, 0.0, 0.4567], ["Si", 0.1667, 0.1667, 0.4567], ["Si", 0.3333, 0.5, 0.4567], ["Si", 0.5, 0.8333, 0.4567], ["Si", 0.5, 0.3333, 0.4567], ["Si", 0.6667, 0.6667, 0.4567], ["Si", 0.8333, 0.0, 0.4567], ["Si", 0.6667, 0.1667, 0.4567], ["Si", 0.8333, 0.5, 0.4567], ["Si", 0.0, 0.8333, 0.4567], ["Si", 0.0, 0.3333, 0.4567], ["C", 1.0, 0.5, 0.4424], ["C", 0.1667, 0.8333, 0.4424], ["C", 0.0, 0.0, 0.4424], ["C", 0.1667, 0.3333, 0.4424], ["C", 0.3333, 0.6667, 0.4424], ["C", 0.3333, 0.1667, 0.4424], ["C", 0.5, 0.5, 0.4424], ["C", 0.6667, 0.8333, 0.4424], ["C", 0.5, 1.0, 0.4424], ["C", 0.6667, 0.3333, 0.4424], ["C", 0.8333, 0.6667, 0.4424], ["C", 0.8333, 0.1667, 0.4424], ["Si", 1.0, 0.5, 0.3988], ["Si", 0.1667, 0.8333, 0.3988], ["Si", 0.0, 0.0, 0.3988], ["Si", 0.1667, 0.3333, 0.3988], ["Si", 0.3333, 0.6667, 0.3988], ["Si", 0.3333, 0.1667, 0.3988], ["Si", 0.5, 0.5, 0.3988], ["Si", 0.6667, 0.8333, 0.3988], ["Si", 0.5, 1.0, 0.3988], ["Si", 0.6667, 0.3333, 0.3988], ["Si", 0.8333, 0.6667, 0.3988], ["Si", 0.8333, 0.1667, 0.3988], ["C", 0.1667, 0.6667, 0.3843], ["C", 0.3333, 0.0, 0.3843], ["C", 0.1667, 0.1667, 0.3843], ["C", 0.3333, 0.5, 0.3843], ["C", 0.5, 0.8333, 0.3843], ["C", 0.5, 0.3333, 0.3843], ["C", 0.6667, 0.6667, 0.3843], ["C", 0.8333, 0.0, 0.3843], ["C", 0.6667, 0.1667, 0.3843], ["C", 0.8333, 0.5, 0.3843], ["C", 0.0, 0.8333, 0.3843], ["C", 0.0, 0.3333, 0.3843], ["H", 0.1667, 0.6667, 0.3597], ["H", 0.3333, 0.0, 0.3597], ["H", 0.1667, 0.1667, 0.3597], ["H", 0.3333, 0.5, 0.3597], ["H", 0.5, 0.8333, 0.3597], ["H", 0.5, 0.3333, 0.3597], ["H", 0.6667, 0.6667, 0.3597], ["H", 0.8333, 0.0, 0.3597], ["H", 0.6667, 0.1667, 0.3597], ["H", 0.8333, 0.5, 0.3597], ["H", 0.0, 0.8333, 0.3597], ["H", 0.0, 0.3333, 0.3597], ["Si", 0.0021, 0.5011, 0.9994], ["Si", 0.1683, 0.8331, 0.0005], ["Si", 0.9982, 0.9977, 0.0015], ["Si", 0.1711, 0.3349, 0.9992], ["Si", 0.3356, 0.6683, 0.0004], ["Si", 0.3321, 0.1637, 0.0003], ["Si", 0.5055, 0.5022, 0.0015], ["Si", 0.6682, 0.8349, 0.9982], ["Si", 0.5002, 0.0019, 0.9992], ["Si", 0.6673, 0.3377, 0.0002], ["Si", 0.8346, 0.668, 0.0007], ["Si", 0.8329, 0.1659, 0.9975], ["C", 0.1675, 0.667, 0.0146], ["C", 0.3341, 0.9996, 0.0147], ["C", 0.1666, 0.166, 0.0142], ["C", 0.3367, 0.5011, 0.0146], ["C", 0.5022, 0.8364, 0.0137], ["C", 0.4988, 0.3317, 0.0145], ["C", 0.6698, 0.6695, 0.0148], ["C", 0.8337, 0.0017, 0.014], ["C", 0.6678, 0.1689, 0.013], ["C", 0.8354, 0.5018, 0.0145], ["C", 0.0013, 0.8328, 0.0147], ["C", 0.0013, 0.3327, 0.0129], ["Si", 0.1666, 0.6666, 0.0578], ["Si", 0.3335, 0.9997, 0.058], ["Si", 0.1665, 0.1667, 0.0578], ["Si", 0.3338, 0.5001, 0.0578], ["Si", 0.5006, 0.8342, 0.0574], ["Si", 0.4995, 0.3326, 0.058], ["Si", 0.6673, 0.6676, 0.0579], ["Si", 0.8331, 0.0006, 0.0575], ["Si", 0.6669, 0.1669, 0.0572], ["Si", 0.8338, 0.5004, 0.0579], ["Si", 1.0, 0.8327, 0.0581], ["Si", 1.0, 0.3327, 0.057], ["C", 0.1667, 0.5, 0.0723], ["C", 0.3333, 0.8333, 0.0723], ["C", 0.1667, 1.0, 0.0723], ["C", 0.3333, 0.3333, 0.0723], ["C", 0.5, 0.6667, 0.0723], ["C", 0.5, 0.1667, 0.0723], ["C", 0.6667, 0.5, 0.0723], ["C", 0.8333, 0.8333, 0.0723], ["C", 0.6667, 1.0, 0.0723], ["C", 0.8333, 0.3333, 0.0723], ["C", 0.0, 0.6667, 0.0723], ["C", 0.0, 0.1667, 0.0723], ["Si", 0.1667, 0.5, 0.1159], ["Si", 0.3333, 0.8333, 0.1159], ["Si", 0.1667, 1.0, 0.1159], ["Si", 0.3333, 0.3333, 0.1159], ["Si", 0.5, 0.6667, 0.1159], ["Si", 0.5, 0.1667, 0.1159], ["Si", 0.6667, 0.5, 0.1159], ["Si", 0.8333, 0.8333, 0.1159], ["Si", 0.6667, 1.0, 0.1159], ["Si", 0.8333, 0.3333, 0.1159], ["Si", 0.0, 0.6667, 0.1159], ["Si", 0.0, 0.1667, 0.1159], ["C", 0.1667, 0.6667, 0.1304], ["C", 0.3333, 0.0, 0.1304], ["C", 0.1667, 0.1667, 0.1304], ["C", 0.3333, 0.5, 0.1304], ["C", 0.5, 0.8333, 0.1304], ["C", 0.5, 0.3333, 0.1304], ["C", 0.6667, 0.6667, 0.1304], ["C", 0.8333, 0.0, 0.1304], ["C", 0.6667, 0.1667, 0.1304], ["C", 0.8333, 0.5, 0.1304], ["C", 0.0, 0.8333, 0.1304], ["C", 0.0, 0.3333, 0.1304], ["Si", 0.1667, 0.6667, 0.1738], ["Si", 0.3333, 0.0, 0.1738], ["Si", 0.1667, 0.1667, 0.1738], ["Si", 0.3333, 0.5, 0.1738], ["Si", 0.5, 0.8333, 0.1738], ["Si", 0.5, 0.3333, 0.1738], ["Si", 0.6667, 0.6667, 0.1738], ["Si", 0.8333, 0.0, 0.1738], ["Si", 0.6667, 0.1667, 0.1738], ["Si", 0.8333, 0.5, 0.1738], ["Si", 0.0, 0.8333, 0.1738], ["Si", 0.0, 0.3333, 0.1738], ["C", 1.0, 0.5, 0.1882], ["C", 0.1667, 0.8333, 0.1882], ["C", 0.0, 0.0, 0.1882], ["C", 0.1667, 0.3333, 0.1882], ["C", 0.3333, 0.6667, 0.1882], ["C", 0.3333, 0.1667, 0.1882], ["C", 0.5, 0.5, 0.1882], ["C", 0.6667, 0.8333, 0.1882], ["C", 0.5, 1.0, 0.1882], ["C", 0.6667, 0.3333, 0.1882], ["C", 0.8333, 0.6667, 0.1882], ["C", 0.8333, 0.1667, 0.1882], ["Si", 1.0, 0.5, 0.2317], ["Si", 0.1667, 0.8333, 0.2317], ["Si", 0.0, 0.0, 0.2317], ["Si", 0.1667, 0.3333, 0.2317], ["Si", 0.3333, 0.6667, 0.2317], ["Si", 0.3333, 0.1667, 0.2317], ["Si", 0.5, 0.5, 0.2317], ["Si", 0.6667, 0.8333, 0.2317], ["Si", 0.5, 1.0, 0.2317], ["Si", 0.6667, 0.3333, 0.2317], ["Si", 0.8333, 0.6667, 0.2317], ["Si", 0.8333, 0.1667, 0.2317], ["C", 0.1667, 0.6667, 0.2462], ["C", 0.3333, 0.0, 0.2462], ["C", 0.1667, 0.1667, 0.2462], ["C", 0.3333, 0.5, 0.2462], ["C", 0.5, 0.8333, 0.2462], ["C", 0.5, 0.3333, 0.2462], ["C", 0.6667, 0.6667, 0.2462], ["C", 0.8333, 0.0, 0.2462], ["C", 0.6667, 0.1667, 0.2462], ["C", 0.8333, 0.5, 0.2462], ["C", 0.0, 0.8333, 0.2462], ["C", 0.0, 0.3333, 0.2462], ["H", 0.1667, 0.6667, 0.2708], ["H", 0.3333, 0.0, 0.2708], ["H", 0.1667, 0.1667, 0.2708], ["H", 0.3333, 0.5, 0.2708], ["H", 0.5, 0.8333, 0.2708], ["H", 0.5, 0.3333, 0.2708], ["H", 0.6667, 0.6667, 0.2708], ["H", 0.8333, 0.0, 0.2708], ["H", 0.6667, 0.1667, 0.2708], ["H", 0.8333, 0.5, 0.2708], ["H", 0.0, 0.8333, 0.2708], ["H", 0.0, 0.3333, 0.2708], ["Mg", 0.9064, 0.7393, 0.7558], ["O", 0.8213, 0.6636, 0.6687], ["O", 0.1813, 0.6579, 0.8594], ["O", 0.1424, 0.8091, 0.6683], ["O", 0.6891, 0.111, 0.8882], ["Mg", 0.9908, 0.8443, 0.6916], ["Ta", 0.6335, 0.0512, 0.8483], ["O", 0.1715, 0.8336, 0.9621], ["O", 0.5911, 0.782, 0.7924], ["O", 0.9781, 0.3634, 0.8941], ["O", 0.2985, 0.2193, 0.8378], ["O", 0.1818, 0.2483, 0.8963], ["Ta", 0.3845, 0.7259, 0.8819], ["O", 0.4617, 0.8506, 0.8455], ["O", 0.3206, 0.3469, 0.7238], ["O", 0.8092, 0.304, 0.7244], ["Ta", 0.2711, 0.9637, 0.7462], ["O", 0.1114, 0.8105, 0.7674], ["O", 0.1172, 0.3319, 0.8375], ["O", 0.7545, 0.2596, 0.8347], ["O", 0.9529, 0.4642, 0.7871], ["O", 0.3103, 0.662, 0.7743], ["O", 0.3294, 0.1718, 0.6688], ["O", 0.6355, 0.0309, 0.7995], ["O", 0.6539, 0.662, 0.8435], ["Mg", 0.8087, 0.4631, 0.6985], ["O", 0.9935, 0.6393, 0.7199], ["O", 0.6755, 0.8398, 0.9616], ["O", 0.1913, 0.335, 0.9617], ["O", 0.8737, 0.543, 0.8457], ["O", 0.8226, 0.7869, 0.7199], ["Mg", 0.7178, 0.9846, 0.9306], ["Ta", 0.3336, 0.5296, 0.7497], ["Ta", 0.6491, 0.6463, 0.6992], ["O", 0.1836, 0.5373, 0.7238], ["Mg", 0.74, 0.8186, 0.8759], ["O", 0.4962, 0.661, 0.7216], ["Ta", 0.3387, 0.0011, 0.9336], ["O", 0.7679, 0.6838, 0.9072], ["O", 0.1566, 0.0144, 0.7202], ["Mg", 0.5006, 0.4717, 0.8625], ["O", 0.49, 0.9932, 0.6674], ["Mg", 0.4997, 0.845, 0.6938], ["O", 0.8248, 0.8144, 0.7876], ["O", 0.3205, 0.1454, 0.9622], ["Mg", 0.1579, 0.1625, 0.9396], ["O", 0.835, 0.6741, 0.9617], ["O", 0.4823, 0.5056, 0.7746], ["Mg", 0.1057, 0.6155, 0.7624], ["Mg", 0.4982, 0.1593, 0.6876], ["Mg", 0.3587, 0.512, 0.9428], ["O", 0.4887, 0.0103, 0.9608], ["Mg", 0.4365, 0.8374, 0.7993], ["O", 0.0171, 0.7036, 0.9093], ["Ta", 0.1709, 0.2423, 0.8063], ["O", 0.2955, 0.8324, 0.7205], ["O", 0.7741, 0.5719, 0.7842], ["O", 0.6249, 0.0072, 0.7212], ["O", 0.3947, 0.0002, 0.7826], ["Mg", 0.4889, 0.3405, 0.7463], ["O", 0.4532, 0.145, 0.731], ["Ta", 0.1832, 0.1979, 0.6976], ["Ta", 0.7924, 0.4254, 0.8078], ["Ta", 0.7861, 0.9732, 0.7945], ["O", 0.0019, 0.5036, 0.9619], ["Ta", 0.1502, 0.6555, 0.6947], ["O", 0.8266, 0.1569, 0.6698], ["O", 0.3285, 0.6594, 0.9635], ["O", 0.6159, 0.2808, 0.7823], ["O", 0.322, 0.8317, 0.9098], ["O", 0.999, 0.0777, 0.8038], ["Ta", 0.0377, 0.7011, 0.8668], ["O", 0.0188, 0.1779, 0.7165], ["O", 0.4053, 0.1252, 0.9017], ["O", 0.2502, 0.5546, 0.9102], ["O", 0.8225, 0.1647, 0.9594], ["O", 0.9994, 0.987, 0.9634], ["O", 0.7661, 0.9763, 0.8415], ["O", 0.3043, 0.1883, 0.7807], ["Ta", 0.8221, 0.1461, 0.7141], ["O", 0.1428, 0.9817, 0.9169], ["Ta", 0.6448, 0.6375, 0.8011], ["O", 0.0258, 0.0157, 0.668], ["Mg", 0.8014, 0.3364, 0.8762], ["O", 0.1761, 0.3224, 0.667], ["O", 0.8272, 0.0792, 0.7587], ["Ta", 0.9435, 0.8396, 0.93], ["O", 0.5713, 0.4, 0.8259], ["O", 0.5691, 0.8058, 0.8977], ["O", 0.749, 0.4156, 0.909], ["O", 0.5209, 0.5068, 0.9636], ["O", 0.5184, 0.5158, 0.6675], ["Mg", 0.2284, 0.0865, 0.8761], ["Mg", 0.168, 0.6593, 0.9394], ["O", 0.6653, 0.3266, 0.6683], ["Ta", 0.445, 0.198, 0.8113], ["O", 0.8787, 0.9498, 0.9087], ["Mg", 0.6006, 0.1126, 0.7586], ["O", 0.6751, 0.3606, 0.9626], ["O", 0.6499, 0.8119, 0.6697], ["O", 0.6494, 0.4913, 0.7199], ["O", 0.0952, 0.8857, 0.8555], ["O", 0.3593, 0.5446, 0.8622], ["O", 0.3182, 0.6796, 0.6687], ["Mg", 0.8435, 0.3435, 0.9399], ["O", 0.4672, 0.0914, 0.8418], ["Ta", 0.6623, 0.5036, 0.9311], ["Ta", 0.155, 0.3921, 0.8799], ["O", 0.0019, 0.5066, 0.6682], ["O", 0.1895, 0.3689, 0.7746], ["O", 0.5008, 0.4505, 0.9068]]}, "definitions": "The barrier for holes is the channel's valence edge less the insulator's, and that for electrons is the insulator's conduction edge less the channel's. By our own rule, the glass's valence edge passes over one filled level for every 20 anions, which in oxides usually puts it 0.2 to 0.7 eV under the highest, and with nitrogen can put it further. Its conduction edge passes over up to as many empty levels that are spread over fewer than ten atoms.", "run_times": ["r²SCAN and HSE06 on the channel's crystal (8 atoms): 8 s on 16 vCPUs (Intel Xeon).", "melt, quench and vibrations of the glass with PET-MAD, 6 runs (110 atoms): 1,496 to 3,610 s each on 4 vCPUs (AMD EPYC).", "r²SCAN relaxation of the glass in the DFT code, 6 runs (110 atoms): 138 to 618 s each on 16 vCPUs (AMD EPYC, Intel Xeon).", "levels of the glass in the DFT code, once with HSE06 and twice with dielectric-dependent PBE0, 6 runs (110 atoms): 251 to 332 s each on 16 vCPUs (AMD EPYC).", "melt and quench of the insulator on the channel with PET-MAD, 10 runs (279 atoms): 734 to 1,786 s each on 16 vCPUs (AMD EPYC, Intel Xeon).", "r²SCAN relaxation of the stack in the DFT code, 10 runs (375 atoms): 192 to 468 s each on 16 vCPUs (AMD EPYC, Intel Xeon)."]}